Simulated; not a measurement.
{"formula": "CdAl2Te4", "space_group": "I-4", "property": "point defect", "of": {"defect": "Te on Al's site", "site": ["Al", "2b", 0, 0, 0.5]}, "method": {"name": "HSE06 supercell at one k-point, with the atoms held where r²SCAN+rVV10 left them after a search in PBEsol, and corrected for its size", "program": "VASP 6.6.1, with our DFT code for the band gap and the permittivities, and pydefect 0.10.1 for the correction"}, "notes": ["Charges from +3 to −3 were calculated, in a supercell of 56 atoms whose images lie 12.4 Å apart. There, at one mean-value k-point, away from Γ, VASP relaxed 28 defect structures with PBEsol, and then, with r²SCAN+rVV10, the best at each charge that the defect held. A relaxation stops, often at its first step in the second functional, once it is predicted to gain under 4 meV more in the first or 8 meV in the second, and that gain is counted. One that runs out of steps may have up to 50 meV left. The size correction (after Kumagai and Oba) uses a static permittivity of 9.5 to 9.6 by axis. Of two sites it is on the one that is lowest at a charge of +3, by 0.50 eV in PBEsol. Its other charges were started only there, and on another site its levels may differ.", "Only the nearest neighbours are listed, so longer bonds may be left out.", "The remaining notes are on the crystal's structure and ground state.", "The gap in r²SCAN+rVV10 is typically 20 to 30% too narrow, by our tests.", "With spin–orbit coupling a gap in r²SCAN+rVV10 is usually too narrow, so it needn't be nearer the real one than the gap without."], "caution": "Some of these results are doubtful; see the notes after them.", "values": {"host_band_gap_eV": 2.57, "stable_charges": [1, 0, -1, -3], "further_charges_may_be_stable": true, "transition_levels": [{"charges": "+1/0", "above_valence_band_eV": 0.97, "below_conduction_band_eV": 1.61}, {"charges": "0/-1", "above_valence_band_eV": 1.37, "below_conduction_band_eV": 1.2}, {"charges": "-1/-3", "above_valence_band_eV": 2.2, "below_conduction_band_eV": 0.37}]}, "structure": {"cell": {"a": 6.193, "c": 11.782}, "sites": [["Cd", "2a", 0, 0, 0], ["Al", "2b", 0, 0, 0.5], ["Al", "2c", 0, 0.5, 0.25], ["Te", "8g", 0.2261, 0.2455, 0.6378]], "relaxed_in": "r²SCAN+rVV10", "starting_structure": "a calculated one from the Materials Project"}, "ground_state": {"method": "r²SCAN+rVV10", "program": "our DFT code", "energy_above_hull_meV_per_atom": 0, "magnetic_order": "none"}, "notes_on_the_results": {"notes": ["VASP then ran HSE06 on seven of the defect's structures and on the perfect cell, with the atoms held. Those are the states that were stable in r²SCAN or might become so, and the hybrid hasn't tested any other charge. The valence-band top is the perfect cell's highest level, moved by r²SCAN's step from its k-point to the true top, and the gap of 2.6 eV is HSE06's by our DFT code. These values leave out spin–orbit coupling, which narrows the ground state's gap by 0.26 eV.", "A carrier is widely spread in the hybrid. In so small a cell its exchange with itself and the size correction then make its level too deep, so that isn't settled.", "A charge of +2 or +3 isn't counted, since its last carriers are probably the band's own, which only so small a cell holds near the defect.", "As the Fermi level rises through the gap, the defect's charge seems to go from +3 to +2, then +1, then 0, then −1, then −3. (+3/+2) isn't settled, and came out 0.04 eV above the valence-band top and 2.53 eV below the conduction-band bottom. (+2/+1) isn't settled, and came out 0.16 eV above the valence-band top and 2.42 eV below the conduction-band bottom. (+1/0) lies 0.97 eV above the valence-band top and 1.61 eV below the conduction-band bottom. (0/−1) lies 1.37 eV above the valence-band top and 1.20 eV below the conduction-band bottom. (−1/−3) lies 2.20 eV above the valence-band top and 0.37 eV below the conduction-band bottom. It takes more than one electron at once, but there the charge −2 lies 0.04 eV higher, so near that a negative U isn't shown.", "Counting from the valence-band top, the study from r²SCAN+rVV10's energies, in the same gap, has (+1/0) at 0.97 eV; (0/−1) at 1.46 eV; (−1/−2) at 2.15 eV; (−2/−3) at 2.16 eV.", "At a charge of +3, it has 4 Te at 2.84 to 3.28 Å, where Al had 4 Te at 2.63 Å, and one Te atom has moved 0.8 Å away from the defect's site, and two Te have formed a bond of 2.99 Å. At a charge of +2, with one unpaired electron and 64% of the atoms' spin on four Te, it has 4 Te at 2.90 to 2.96 Å, where Al had 4 Te at 2.63 Å. At a charge of +1, it has 4 Te at 2.91 to 2.98 Å, where Al had 4 Te at 2.63 Å. At a charge of 0, with one unpaired electron and 86% of the atoms' spin on two Te, it has 4 Te at 2.91 to 3.33 Å, where Al had 4 Te at 2.63 Å, and lies 0.7 Å off the site. At a charge of −1, it has 3 Te at 2.84 to 2.95 Å, where Al had 4 Te at 2.63 Å (of which 1 Te is now 3.63 Å away), and lies 1.0 Å off the site.", "At a charge of +2 a carrier has a wide orbital, which in so small a cell gains up to 0.07 eV too much by exchange with itself, so it may be bound that much less.", "That near the valence-band top, and at so high a charge, (+3/+2) and (+2/+1) may not lie in the gap at all, given the error of the correction for the cell's size.", "HSE06 often makes so wide a gap too narrow, by a few tenths of an eV or, in the widest, by over 2 eV, so levels may lie further from one edge or both than is given, and one just inside the true gap may be missed."], "on_the_method": {"known_error": "This sort of defect wasn't checked systematically, but donors' levels deeper than 0.1 eV were 0.3 eV from measured ones on average, and anion vacancies' 0.5 eV."}}, "run_times": {"this_property": ["Our DFT code, r²SCAN single point, 2 runs (7 atoms): 9 s (4×4×4 k-mesh) and 17 s (200 k-points) on 4 vCPUs (AMD EPYC).", "Our DFT code, r²SCAN single point with band energies, 2 runs (7 atoms, 4×4×4 k-mesh): 11 s (bands at 26 k-points) and 18 s (bands at 62 k-points) on 4 vCPUs (AMD EPYC).", "Our DFT code, HSE06 single point with band energies (7 atoms, 4×4×4 k-mesh, bands at 2 k-points): 56 s on 16 vCPUs (AMD EPYC).", "Our DFT code, r²SCAN single point with band energies (7 atoms, 75 k-points, bands at 4 k-points): 9 s on 4 vCPUs (Intel Xeon 6975P-C).", "Our DFT code, r²SCAN DFPT Γ-point phonons, permittivity and Born charges with their ground state (7 atoms, 75 k-points, 7×7×7 k-mesh for the density and further k-points of its own for the field's response): 2.2 min on 4 vCPUs (AMD EPYC 9R45).", "pydefect, finite-size charge corrections, 37 runs: 2 to 3 s each on 4 vCPUs, summing to 82 s.", "Its runs, timed or not, include those on the perfect crystal, and the semilocal search for the defect's structures."]}}